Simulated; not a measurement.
{"formula": "MgPd7Au4", "space_group": "P-1", "property": "orbital make-up of the electronic states", "method": {"name": "r²SCAN, with Löwdin's projections of the states", "program": "our DFT code", "known_error": "In our tests on 61 crystals, our DFT code and VASP agreed within 0.05 eV on a centre and 1 point on a share nine times in ten, but another choice of orbitals often changes a share by 10 to 60% of itself, and typically moves a centre by 0.1 eV, or by 0.3 for an early metal's d and 0.7 for a metal's p."}, "notes": ["Our DFT code projects the states on free atoms' orbitals, made orthogonal by Löwdin's method, and our own script averages over energy, so counts and shares are approximate.", "A shell's centre is the mean energy of the middle 80% of its filled states, over all its element's atoms, and its marks are the means around their 10% and 90% points. Its count includes its share of the bonds, so a formally empty shell has one too.", "Energies are from the Fermi level, and states are counted down to −12 eV. A shell may have gaps between its marks, so its centre is a mean and needn't be a level. Weight in a distant band can pull a mark far out, and the centre too.", "Densities of states are of both spins, and are converged to about 5%, except beside narrow peaks and in dips. Those at the Fermi level are averaged over about 0.1 eV, so beside a steep edge they take in its tail.", "The rest of the states lies in shells that aren't named, such as most elements' outer s, or in no orbital, as between the atoms. Most metals' empty p shells aren't projected on, so their neighbours' counts and shares take in part of that weight.", "These states are calculated without spin–orbit coupling, which would split Au 5d."], "values": {"filled_shells": {"Pd 4d": {"electrons_per_atom": 9.4, "centre_eV": -2.17, "lower_mark_eV": -4.5, "upper_mark_eV": -0.5}, "Au 5d": {"electrons_per_atom": 9.7, "centre_eV": -4.08, "lower_mark_eV": -5.6, "upper_mark_eV": -1.5}}, "states_at_the_fermi_level_per_eV_per_atom": 0.5, "mean_states_per_eV_per_atom_in_ranges_from_the_fermi_level": {"−1.5 to 0 eV": 1.59, "−0.3 to 0 eV": 1.13, "0 to 0.3 eV": 0.33, "0 to 1.5 eV": 0.29}, "shares_at_the_fermi_level_percent": {"Pd 4d": 74, "Au 5d": 9, "the rest": 17}, "states_at_the_fermi_level_per_eV_per_atom_of_its_element": {"Pd 4d": 0.63, "Au 5d": 0.14}}, "structure": {"cell": {"a": 4.886, "b": 5.631, "c": 7.471, "alpha": 78.52, "beta": 71.14, "gamma": 89.81}, "sites": [["Mg", "1a", 0, 0, 0], ["Pd", "1c", 0, 0.5, 0], ["Pd", "2i", 0.1689, 0.9183, 0.3284], ["Pd", "2i", 0.33, 0.3293, 0.6714], ["Pd", "2i", 0.4995, 0.2478, 0.9996], ["Au", "2i", 0.1696, 0.4203, 0.3304], ["Au", "2i", 0.3306, 0.8335, 0.6697]], "relaxed_in": "r²SCAN", "starting_structure": "a calculated one from the Alexandria database"}, "ground_state": {"method": "r²SCAN", "program": "our DFT code", "energy_above_hull_meV_per_atom": 6, "magnetic_order": "none"}, "notes_on_the_results": {"notes": ["Within 1.5 eV of the Fermi level the density of states, per eV and atom and averaged over about 0.1 eV, is highest (1.89) at −0.40 eV. Within 1.5 eV of the Fermi level it is lowest (0.26) at +1.40 eV."]}, "run_times": {"this_property": ["Our DFT code, r²SCAN single point with density of states (12 atoms, 280 k-points, 1,680-point k-mesh for the density of states): 1.9 min on 16 vCPUs (Intel Xeon)."]}}